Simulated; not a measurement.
{"formula": "Sr8As5H", "space_group": "I-4", "property": "relaxed structure and formation energy", "method": {"name": "r²SCAN+rVV10", "program": "dft"}, "notes": ["A learned potential took the relaxation's first steps, and DFT finished it. No distortion of lower symmetry was looked for, except any that an order of spins or orbitals brings, so the crystal may be unstable against one.", "The hull is built from a list of measured and predicted phases of these elements, in the same method. Most of those were relaxed by a learned potential and then loosely by DFT, which in a few left the potential's cell as it was.", "A label such as Sr1 counts that element's sites, in the structure's order.", "The formation energy is relative to fcc Sr (ferromagnetic in r²SCAN+rVV10, unlike the real metal; the moments lower that metal by about 8 meV per Sr atom), grey As and H₂ molecules.", "Our list of phases has no other structure of this formula, so none was compared.", "The gap in r²SCAN+rVV10 is typically 20 to 30% too narrow, by our tests."], "values": {"formation_energy_eV_per_atom": -1.265, "energy_above_hull_meV_per_atom": 44, "cohesive_energy_eV_per_atom": 3.64, "band_gap_eV": 1.69, "gap_is_direct": false, "least_direct_gap_eV": 1.88, "density_g_per_cm3": 4.33, "volume_Å3_per_atom": 29.48, "magnetic_order": "none", "dimensions_of_bonding": 3, "is_polar": false, "nearest_neighbours_Å": {"Sr–As": 3.05, "Sr–H": 3.1}, "neighbours": {"Sr1": "5 As at 3.08 to 3.45 Å and 1 H at 3.10 Å", "Sr2": "5 As at 3.05 to 3.44 Å, 1 H at 3.56 Å and 1 Sr at 3.57 Å", "As1": "8 Sr (4 at 3.07 and 4 at 3.38 Å)", "As2": "8 Sr at 3.05 to 3.45 Å", "H": "8 Sr (4 at 3.10 and 4 at 3.56 Å)"}, "lowest_mixture_of_other_formulas": [{"formula": "Sr5As3H", "space_group": "P6_3/mcm", "share_of_atoms": 0.643, "formation_energy_eV_per_atom": -1.283, "structure_is_from": "the Materials Project"}, {"formula": "Sr3As2", "space_group": "Pnma", "share_of_atoms": 0.357, "formation_energy_eV_per_atom": -1.357, "structure_is_by_analogy": true}], "energy_above_that_mixture_meV_per_atom": 44}, "structure": {"cell": {"a": 9.35, "c": 9.44}, "sites": [["Sr", "8g", 0.0671, 0.1798, 0.3036], ["Sr", "8g", 0.073, 0.3122, 0.9295], ["As", "2a", 0, 0, 0], ["As", "8g", 0.1313, 0.2494, 0.6178], ["H", "2c", 0, 0.5, 0.25]], "relaxed_in": "r²SCAN+rVV10", "before_relaxation": {"source": "a calculated one from the Alexandria database", "space_group": "I-4", "cell": {"a": 9.444, "c": 9.545}, "sites": [["Sr", "8g", 0.0646, 0.1823, 0.3047], ["Sr", "8g", 0.0719, 0.3102, 0.927], ["As", "2a", 0, 0, 0], ["As", "8g", 0.1321, 0.2497, 0.617], ["H", "2c", 0, 0.5, 0.25]]}}, "notes_on_the_results": {"notes": ["Through its 5 As and 1 H, each Sr shares faces with 5 Sr, edges with 6 Sr, and corners with 15 Sr (Sr–As/H–Sr 128 to 161°).", "The relaxed crystal is itself among the listed phases, one from Alexandria.", "No moments survive from a start with parallel spins.", "The band gap is indirect, from Γ to the zone-boundary point k = (0.5, 0.5, 0). The least direct gap lies at a point near k = (0.13, 0, 0.27). Here k is in the reciprocal axes of the conventional cell."], "on_the_method": {"known_error": "On compounds with a large volume per atom in our tests, it missed measured formation enthalpies by 0.06 eV per atom and volumes by 1.7% on average. Its competing phases and elements may have used any of our builds. Put on one zero, their energies agreed within 0.13 meV per atom in nine of ten, but about one magnetic run in fifty ended in another state."}}, "run_times": {"relaxation_and_ground_state": ["The learned potential PET-MAD, first guess at the structure, which DFT may not use (14 atoms): 14 s on 4 vCPUs (AMD EPYC).", "r²SCAN+rVV10 single point (14 atoms, 3×3×3 k-mesh, spin-polarised): 12 s on 4 vCPUs (AMD EPYC).", "r²SCAN+rVV10 relaxation, 2 runs (14 atoms): 5 s (96 k-points, 2 steps) and 13 s (3×3×3 k-mesh, 6 steps) on 16 vCPUs.", "r²SCAN+rVV10 single point with band energies, 2 runs (14 atoms, 3×3×3 k-mesh): 8 s (bands at 44 k-points) and 12 s (bands at 43 k-points) on 16 vCPUs (AMD EPYC).", "r²SCAN+rVV10 single point with band energies (14 atoms, 3×3×3 k-mesh, bands at 15 k-points): 13 s on 4 vCPUs (AMD EPYC).", "Together these used 13 vCPU-minutes."]}}